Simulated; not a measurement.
{"material": "amorphous Al₀.₉P₀.₁O₁.₆ on Ge", "family": "amorphous insulators on silicon, germanium and other cubic channels", "design": {"channel": "Ge", "host": "Al", "guest": "P", "share": 0.1, "nitrogen": 0}, "what": "one periodic stack of amorphous Al₀.₉P₀.₁O₁.₆ and Ge(001), with two interfaces", "formula": "Al52Ge88O109P6", "method": "A stack is periodic, with two abrupt interfaces on Ge(001), and has no native oxide, interlayer, hydrogen or fixed charge. The insulator has just enough extra anions to take the electrons of the faces' cut bonds. The insulator was melted and quenched between the faces by the learned potential PET-MAD, with every mass set to 25 u, under restraints that keep the channel whole, its back bonds free of anions, the anions apart and the film unpolarised. Then r²SCAN relaxed it for up to about eight steps at one k-point, with the channel's inner planes held, and lined up the two sides by the potentials at their atoms. The insulator's edges are medians over 6 cells of the glass alone, which PET-MAD quenched and r²SCAN relaxed. They are from PBE0 with 1/ε∞ of exact exchange, in one snapshot of PET-MAD's zero-point and 300 K vibrations. The channel's edges are HSE06's at r²SCAN's lattice, with the valence edge raised as spin–orbit coupling raises r²SCAN's. The code is our DFT code, but for the channel's lattice and spin–orbit shift and the glass's ε∞, which are VASP's.", "check_against_measurements": {"summary": "This method failed its check, against internal photoemission from one group on 12 channels and photoemission from seven groups on silicon. Between channels, a change in the insulator's conduction edge over the channel's valence edge was 0.68 eV off (root mean square), where 0.5 was allowed and predicting no change gives 0.70. A change of insulator was 0.69 eV off for electrons, against 0.64, and 0.87 for holes, against 0.92. Without silica, both were about twice as far off as predicting no change. Against internal photoemission, the conduction edges of insulators other than silica lay 0.5 eV too low on silicon, on average, and 0.5 eV too high on germanium. Barriers for holes were 0.7 eV too high on average, and Al₂O₃'s and HfO₂'s on silicon 0.9 to 2.3 eV too high. Nine of the alloy channels weren't compared, SiGe among them. The channel's gap, which the barrier for electrons subtracts, is unchecked, as are the density, the permittivity and the bonds.", "properties": {}}, "caveats": ["The potential feels no long-range field, and it sets where the ions near the interface end up, and so the interface's dipole. Melting eight pairs again in r²SCAN moved their mean barriers by up to 0.7 eV, and the standard errors leave that out.", "A stack has a gap if r²SCAN gives it over 0.3 eV at its one k-point. The others are averaged in, and the mean is unsound if they are the majority.", "By our own rule, a cell is partly crystallised if its cations' strongest Bragg peak is over half a perfect crystal's. Glassy ones have 0.15 to 0.4 of it, and some lie between.", "The hybrid's gaps of these glasses can miss those of real films by about 2 eV either way. Silica's is 9.9 eV against a measured 8.9 (Afanas'ev and Stesmans, 2000)."], "against_photoemission": "This very pair wasn't compared. In the check's Al₂O₃ on Ge, the insulator's conduction edge over the channel's valence edge is 0.58 eV above one group's measured value, and the barrier for holes is 0.48 eV above what follows from that group's gap of the insulator. This design may miss by another amount.", "this_stack": {"electron_barrier_ev": 2.896, "hole_barrier_ev": 4.067, "r2scan_gap_at_one_k_point_ev": 0.412}, "mean_of_all_stacks": {"electron_barrier_ev": 2.834, "hole_barrier_ev": 4.129, "percent_with_a_gap": 90.0}, "partly_crystallised": false, "strongest_bragg_peak_of_the_cations": 0.185, "mean_atom_of_the_channel_faces": {"bonds_to_insulator_anions": 1.875, "bonds_to_insulator_cations": 0.0, "bonds_along_the_face": 0.125, "share_with_under_four_bonds": 0.125}, "largest_force_left_ev_angstrom": 0.599, "quench_ps": 13.8, "structure_from_learned_potential": {"lattice_angstrom": [[11.361, 0.0, 0.0], [0.0, 11.361, 0.0], [0.0, 0.0, 32.618]], "sites_fractional": [["Ge", 0.0206, 0.0042, 0.4232], ["Ge", 0.2401, 0.1914, 0.4395], ["Ge", 0.0329, 0.5089, 0.4443], ["Ge", 0.2433, 0.7399, 0.4504], ["Ge", 0.5388, 0.0231, 0.4366], ["Ge", 0.7536, 0.2261, 0.4302], ["Ge", 0.5235, 0.5343, 0.4396], ["Ge", 0.7309, 0.7596, 0.4334], ["Ge", 0.139, 0.3641, 0.3988], ["Ge", 0.3862, 0.1174, 0.3911], ["Ge", 0.1455, 0.8596, 0.391], ["Ge", 0.3687, 0.6303, 0.3962], ["Ge", 0.629, 0.3792, 0.3968], ["Ge", 0.8815, 0.1215, 0.3838], ["Ge", 0.6223, 0.8812, 0.3864], ["Ge", 0.8825, 0.6269, 0.3996], ["Ge", 0.0077, 0.258, 0.3488], ["Ge", 0.2548, 0.9974, 0.3479], ["Ge", 0.0016, 0.7482, 0.3505], ["Ge", 0.2522, 0.4977, 0.3518], ["Ge", 0.5039, 0.2564, 0.3504], ["Ge", 0.7506, 0.0002, 0.345], ["Ge", 0.4937, 0.7471, 0.3489], ["Ge", 0.7547, 0.5031, 0.3521], ["Ge", 0.125, 0.125, 0.3048], ["Ge", 0.375, 0.375, 0.3048], ["Ge", 0.125, 0.625, 0.3048], ["Ge", 0.375, 0.875, 0.3048], ["Ge", 0.625, 0.125, 0.3048], ["Ge", 0.875, 0.375, 0.3048], ["Ge", 0.625, 0.625, 0.3048], ["Ge", 0.875, 0.875, 0.3048], ["Ge", 0.0, 0.0, 0.2612], ["Ge", 0.25, 0.25, 0.2612], ["Ge", 0.0, 0.5, 0.2612], ["Ge", 0.25, 0.75, 0.2612], ["Ge", 0.5, 0.0, 0.2612], ["Ge", 0.75, 0.25, 0.2612], ["Ge", 0.5, 0.5, 0.2612], ["Ge", 0.75, 0.75, 0.2612], ["Ge", 0.125, 0.375, 0.2177], ["Ge", 0.375, 0.125, 0.2177], ["Ge", 0.125, 0.875, 0.2177], ["Ge", 0.375, 0.625, 0.2177], ["Ge", 0.625, 0.375, 0.2177], ["Ge", 0.875, 0.125, 0.2177], ["Ge", 0.625, 0.875, 0.2177], ["Ge", 0.875, 0.625, 0.2177], ["Ge", 0.0, 0.25, 0.1742], ["Ge", 0.25, 0.0, 0.1742], ["Ge", 0.0, 0.75, 0.1742], ["Ge", 0.25, 0.5, 0.1742], ["Ge", 0.5, 0.25, 0.1742], ["Ge", 0.75, 0.0, 0.1742], ["Ge", 0.5, 0.75, 0.1742], ["Ge", 0.75, 0.5, 0.1742], ["Ge", 0.125, 0.125, 0.1306], ["Ge", 0.375, 0.375, 0.1306], ["Ge", 0.125, 0.625, 0.1306], ["Ge", 0.375, 0.875, 0.1306], ["Ge", 0.625, 0.125, 0.1306], ["Ge", 0.875, 0.375, 0.1306], ["Ge", 0.625, 0.625, 0.1306], ["Ge", 0.875, 0.875, 0.1306], ["Ge", 0.0052, 0.0011, 0.0878], ["Ge", 0.2515, 0.2453, 0.0877], ["Ge", 0.9981, 0.5031, 0.0826], ["Ge", 0.245, 0.7573, 0.084], ["Ge", 0.509, 0.995, 0.0862], ["Ge", 0.7459, 0.2564, 0.0858], ["Ge", 0.4993, 0.5055, 0.0871], ["Ge", 0.7476, 0.7552, 0.0888], ["Ge", 0.1176, 0.3542, 0.0425], ["Ge", 0.4006, 0.1416, 0.0461], ["Ge", 0.1401, 0.9059, 0.0393], ["Ge", 0.3699, 0.6241, 0.0428], ["Ge", 0.628, 0.3935, 0.0415], ["Ge", 0.8759, 0.1237, 0.0478], ["Ge", 0.6078, 0.8474, 0.0412], ["Ge", 0.87, 0.6486, 0.0403], ["Ge", 0.9654, 0.2491, 0.9907], ["Ge", 0.282, 0.0463, 0.9946], ["Ge", 0.9915, 0.7993, 0.9976], ["Ge", 0.2758, 0.4535, 0.005], ["Ge", 0.4686, 0.3054, 0.9989], ["Ge", 0.7463, 0.989, 0.0107], ["Ge", 0.4625, 0.7058, 0.9796], ["Ge", 0.7148, 0.5519, 0.9961], ["Al", 0.124, 0.8136, 0.6387], ["O", 0.2, 0.1348, 0.7734], ["Al", 0.1002, 0.4087, 0.5454], ["O", 0.8493, 0.8571, 0.5411], ["Al", 0.0454, 0.915, 0.8532], ["O", 0.9419, 0.9295, 0.4605], ["O", 0.9952, 0.0365, 0.5853], ["Al", 0.4764, 0.2901, 0.7279], ["O", 0.0793, 0.034, 0.8217], ["O", 0.2123, 0.0223, 0.5394], ["O", 0.5184, 0.639, 0.7255], ["O", 0.5785, 0.6002, 0.9744], ["Al", 0.2001, 0.5879, 0.8455], ["Al", 0.6872, 0.2068, 0.9468], ["O", 0.8976, 0.6462, 0.756], ["O", 0.2282, 0.9167, 0.6184], ["O", 0.9415, 0.3189, 0.6738], ["Al", 0.5422, 0.5831, 0.5365], ["Al", 0.6087, 0.6558, 0.7677], ["Al", 0.885, 0.2293, 0.5184], ["Al", 0.834, 0.5031, 0.7534], ["O", 0.3291, 0.983, 0.9495], ["O", 0.6292, 0.2464, 0.596], ["Al", 0.6492, 0.1012, 0.7906], ["Al", 0.9018, 0.9442, 0.6599], ["Al", 0.8463, 0.7794, 0.7327], ["O", 0.8198, 0.614, 0.5133], ["O", 0.056, 0.9335, 0.6635], ["Al", 0.65, 0.4387, 0.8781], ["O", 0.4021, 0.619, 0.5572], ["O", 0.5167, 0.8898, 0.7085], ["Al", 0.8484, 0.3959, 0.9348], ["Al", 0.1929, 0.6568, 0.9417], ["O", 0.9396, 0.9842, 0.8854], ["Al", 0.0849, 0.4491, 0.9214], ["O", 0.3398, 0.6868, 0.9475], ["O", 0.1836, 0.1552, 0.612], ["O", 0.9944, 0.381, 0.9597], ["Al", 0.536, 0.7429, 0.681], ["Al", 0.548, 0.8826, 0.5294], ["O", 0.5848, 0.6673, 0.8193], ["Al", 0.8656, 0.0361, 0.7408], ["O", 0.308, 0.9409, 0.8248], ["O", 0.9501, 0.1647, 0.7535], ["O", 0.009, 0.4495, 0.4956], ["O", 0.4913, 0.1344, 0.7272], ["O", 0.2018, 0.7184, 0.6718], ["O", 0.7134, 0.8603, 0.4755], ["P", 0.6865, 0.6814, 0.8513], ["O", 0.8842, 0.9209, 0.9752], ["Al", 0.6978, 0.3725, 0.5827], ["O", 0.6657, 0.082, 0.9803], ["Al", 0.9501, 0.6692, 0.8097], ["Al", 0.2648, 0.8953, 0.5667], ["Al", 0.2509, 0.1502, 0.7237], ["O", 0.1415, 0.5833, 0.8955], ["Al", 0.6094, 0.9122, 0.7513], ["Al", 0.6119, 0.9469, 0.8527], ["O", 0.256, 0.5881, 0.6126], ["O", 0.0304, 0.7357, 0.61], ["Al", 0.6146, 0.5119, 0.7035], ["O", 0.277, 0.7188, 0.8351], ["P", 0.2458, 0.282, 0.6154], ["O", 0.1092, 0.1102, 0.4494], ["Al", 0.8313, 0.9427, 0.4954], ["O", 0.6596, 0.5939, 0.8855], ["O", 0.8131, 0.2809, 0.975], ["Al", 0.2287, 0.4026, 0.6983], ["O", 0.1344, 0.623, 0.4525], ["O", 0.618, 0.8212, 0.6397], ["P", 0.272, 0.6225, 0.5645], ["Al", 0.8407, 0.0975, 0.8651], ["O", 0.805, 0.6495, 0.831], ["O", 0.6414, 0.959, 0.5626], ["O", 0.8392, 0.0792, 0.5246], ["Al", 0.6223, 0.3845, 0.7991], ["O", 0.1831, 0.5132, 0.9646], ["O", 0.0136, 0.1417, 0.9482], ["O", 0.3201, 0.2893, 0.7167], ["O", 0.9981, 0.7964, 0.8276], ["O", 0.3958, 0.8338, 0.8844], ["O", 0.1752, 0.8674, 0.88], ["O", 0.8043, 0.5318, 0.9538], ["O", 0.4127, 0.6999, 0.6514], ["Al", 0.1592, 0.1822, 0.9256], ["Al", 0.1047, 0.1179, 0.5622], ["O", 0.0773, 0.5698, 0.8116], ["Al", 0.0767, 0.4339, 0.7836], ["P", 0.2971, 0.6353, 0.6567], ["O", 0.6775, 0.5121, 0.7622], ["O", 0.217, 0.3365, 0.5741], ["Al", 0.8817, 0.485, 0.5276], ["O", 0.2228, 0.7462, 0.5589], ["Al", 0.3664, 0.0621, 0.5199], ["O", 0.3196, 0.1745, 0.4839], ["O", 0.8559, 0.2668, 0.4672], ["O", 0.7951, 0.9664, 0.6207], ["O", 0.9209, 0.8999, 0.7485], ["Al", 0.0383, 0.1669, 0.7989], ["O", 0.7133, 0.3404, 0.912], ["O", 0.5464, 0.0065, 0.8946], ["Al", 0.952, 0.6106, 0.6055], ["O", 0.2226, 0.178, 0.9742], ["O", 0.0977, 0.3096, 0.8167], ["O", 0.5233, 0.8379, 0.9631], ["O", 0.841, 0.8016, 0.6781], ["O", 0.335, 0.2314, 0.8296], ["O", 0.9454, 0.5345, 0.6537], ["O", 0.919, 0.4205, 0.7869], ["O", 0.7834, 0.4068, 0.6285], ["Al", 0.8888, 0.3624, 0.8394], ["O", 0.9104, 0.2064, 0.8363], ["O", 0.7241, 0.05, 0.8357], ["O", 0.1216, 0.4243, 0.7344], ["O", 0.9426, 0.419, 0.8876], ["O", 0.3067, 0.0407, 0.6874], ["Al", 0.7653, 0.7231, 0.5449], ["O", 0.0364, 0.2474, 0.5381], ["O", 0.7424, 0.4108, 0.835], ["O", 0.6065, 0.7323, 0.5359], ["O", 0.3748, 0.264, 0.6256], ["O", 0.3078, 0.53, 0.6845], ["O", 0.5277, 0.0553, 0.6386], ["Al", 0.8564, 0.989, 0.571], ["Al", 0.2432, 0.083, 0.8244], ["Al", 0.4536, 0.9247, 0.9253], ["O", 0.7142, 0.0275, 0.7481], ["O", 0.6221, 0.6543, 0.4435], ["O", 0.9834, 0.4956, 0.5704], ["O", 0.5543, 0.3795, 0.6951], ["Al", 0.9798, 0.1914, 0.6995], ["Al", 0.1787, 0.0376, 0.6532], ["O", 0.6951, 0.7799, 0.7523], ["P", 0.8687, 0.4268, 0.6626], ["O", 0.123, 0.1491, 0.691], ["O", 0.1741, 0.3316, 0.9067], ["Al", 0.463, 0.032, 0.6884], ["O", 0.8812, 0.0748, 0.6881], ["O", 0.4856, 0.9773, 0.4852], ["O", 0.1947, 0.1394, 0.8755], ["O", 0.0745, 0.745, 0.9571], ["O", 0.4746, 0.3797, 0.7739], ["O", 0.8107, 0.3507, 0.5426], ["Al", 0.6349, 0.9596, 0.6154], ["O", 0.5, 0.5104, 0.4908], ["O", 0.4297, 0.1392, 0.5579], ["O", 0.4031, 0.9035, 0.5465], ["O", 0.7985, 0.4576, 0.703], ["O", 0.6834, 0.8105, 0.8641], ["P", 0.2901, 0.8406, 0.8563], ["O", 0.6559, 0.1188, 0.4519], ["O", 0.6582, 0.2464, 0.7824], ["O", 0.8067, 0.6765, 0.597], ["O", 0.2009, 0.5351, 0.5402], ["Al", 0.4958, 0.182, 0.6014], ["Al", 0.9085, 0.0288, 0.9359], ["Al", 0.7429, 0.7278, 0.6423], ["O", 0.5295, 0.4036, 0.847], ["O", 0.5366, 0.2584, 0.9542], ["Al", 0.2114, 0.2973, 0.8554], ["O", 0.2745, 0.45, 0.8373], ["O", 0.1849, 0.3525, 0.649], ["O", 0.6603, 0.6291, 0.6715], ["Al", 0.4003, 0.3685, 0.8205], ["O", 0.7922, 0.1182, 0.9158], ["O", 0.5579, 0.9653, 0.7993], ["O", 0.6292, 0.4994, 0.5673]]}, "structure_after_r2scan": {"lattice_angstrom": [[11.361, 0.0, 0.0], [0.0, 11.361, 0.0], [0.0, 0.0, 32.618]], "sites_fractional": [["Ge", 0.0179, 0.9993, 0.4254], ["Ge", 0.2405, 0.1887, 0.4391], ["Ge", 0.0289, 0.5029, 0.4444], ["Ge", 0.2365, 0.7318, 0.4543], ["Ge", 0.5312, 0.0127, 0.4366], ["Ge", 0.7463, 0.2152, 0.4309], ["Ge", 0.515, 0.5297, 0.4373], ["Ge", 0.73, 0.7465, 0.4319], ["Ge", 0.1377, 0.3623, 0.3991], ["Ge", 0.3844, 0.1123, 0.3906], ["Ge", 0.1453, 0.8538, 0.3915], ["Ge", 0.3617, 0.6329, 0.3938], ["Ge", 0.6258, 0.3731, 0.3957], ["Ge", 0.8791, 0.1153, 0.3838], ["Ge", 0.621, 0.8747, 0.3867], ["Ge", 0.8831, 0.6201, 0.3987], ["Ge", 0.0059, 0.2545, 0.3495], ["Ge", 0.2506, 0.9942, 0.3481], ["Ge", 0.0004, 0.7468, 0.3504], ["Ge", 0.2496, 0.4958, 0.3511], ["Ge", 0.5011, 0.2518, 0.3499], ["Ge", 0.7469, 0.9963, 0.3452], ["Ge", 0.492, 0.7452, 0.3482], ["Ge", 0.7524, 0.5002, 0.3519], ["Ge", 0.125, 0.125, 0.3048], ["Ge", 0.375, 0.375, 0.3048], ["Ge", 0.125, 0.625, 0.3048], ["Ge", 0.375, 0.875, 0.3048], ["Ge", 0.625, 0.125, 0.3048], ["Ge", 0.875, 0.375, 0.3048], ["Ge", 0.625, 0.625, 0.3048], ["Ge", 0.875, 0.875, 0.3048], ["Ge", 0.0, 0.0, 0.2612], ["Ge", 0.25, 0.25, 0.2612], ["Ge", 0.0, 0.5, 0.2612], ["Ge", 0.25, 0.75, 0.2612], ["Ge", 0.5, 0.0, 0.2612], ["Ge", 0.75, 0.25, 0.2612], ["Ge", 0.5, 0.5, 0.2612], ["Ge", 0.75, 0.75, 0.2612], ["Ge", 0.125, 0.375, 0.2177], ["Ge", 0.375, 0.125, 0.2177], ["Ge", 0.125, 0.875, 0.2177], ["Ge", 0.375, 0.625, 0.2177], ["Ge", 0.625, 0.375, 0.2177], ["Ge", 0.875, 0.125, 0.2177], ["Ge", 0.625, 0.875, 0.2177], ["Ge", 0.875, 0.625, 0.2177], ["Ge", 0.0, 0.25, 0.1742], ["Ge", 0.25, 0.0, 0.1742], ["Ge", 0.0, 0.75, 0.1742], ["Ge", 0.25, 0.5, 0.1742], ["Ge", 0.5, 0.25, 0.1742], ["Ge", 0.75, 0.0, 0.1742], ["Ge", 0.5, 0.75, 0.1742], ["Ge", 0.75, 0.5, 0.1742], ["Ge", 0.125, 0.125, 0.1306], ["Ge", 0.375, 0.375, 0.1306], ["Ge", 0.125, 0.625, 0.1306], ["Ge", 0.375, 0.875, 0.1306], ["Ge", 0.625, 0.125, 0.1306], ["Ge", 0.875, 0.375, 0.1306], ["Ge", 0.625, 0.625, 0.1306], ["Ge", 0.875, 0.875, 0.1306], ["Ge", 0.0005, 0.0027, 0.0874], ["Ge", 0.2495, 0.2432, 0.0881], ["Ge", 0.0037, 0.4962, 0.0853], ["Ge", 0.2452, 0.7543, 0.0849], ["Ge", 0.5011, 0.9995, 0.0866], ["Ge", 0.745, 0.2566, 0.0852], ["Ge", 0.4993, 0.5056, 0.0873], ["Ge", 0.7564, 0.7469, 0.0875], ["Ge", 0.1087, 0.346, 0.0436], ["Ge", 0.391, 0.1382, 0.0438], ["Ge", 0.1393, 0.9073, 0.041], ["Ge", 0.3634, 0.6182, 0.0435], ["Ge", 0.6237, 0.3896, 0.0408], ["Ge", 0.8696, 0.1218, 0.0455], ["Ge", 0.6276, 0.8693, 0.0462], ["Ge", 0.8789, 0.6271, 0.0407], ["Ge", 0.9546, 0.2372, 0.9844], ["Ge", 0.2541, 0.0496, 0.9958], ["Ge", 0.0352, 0.756, 0.0048], ["Ge", 0.2761, 0.441, 0.0097], ["Ge", 0.4597, 0.3035, 0.0013], ["Ge", 0.7346, 0.9993, 0.003], ["Ge", 0.4608, 0.6932, 0.9817], ["Ge", 0.7226, 0.5446, 0.9975], ["Al", 0.0995, 0.796, 0.636], ["O", 0.1985, 0.0937, 0.7701], ["Al", 0.0863, 0.3929, 0.545], ["O", 0.8376, 0.8409, 0.5424], ["Al", 0.9784, 0.9082, 0.8442], ["O", 0.95, 0.931, 0.4662], ["O", 0.9875, 0.0208, 0.5859], ["Al", 0.457, 0.2709, 0.7319], ["O", 0.0342, 0.0243, 0.8153], ["O", 0.1957, 0.0064, 0.5372], ["O", 0.4912, 0.6199, 0.7201], ["O", 0.6081, 0.6449, 0.9857], ["Al", 0.1567, 0.5686, 0.845], ["Al", 0.6598, 0.2174, 0.9457], ["O", 0.8654, 0.6243, 0.7534], ["O", 0.2043, 0.8987, 0.6162], ["O", 0.923, 0.3058, 0.6722], ["Al", 0.5237, 0.5705, 0.5346], ["Al", 0.5766, 0.6337, 0.763], ["Al", 0.8718, 0.2116, 0.5199], ["Al", 0.8021, 0.4816, 0.7499], ["O", 0.2789, 0.0037, 0.9445], ["O", 0.6104, 0.2306, 0.5932], ["Al", 0.5709, 0.0874, 0.7782], ["Al", 0.8784, 0.9159, 0.6673], ["Al", 0.8171, 0.7551, 0.7288], ["O", 0.8079, 0.599, 0.5103], ["O", 0.0331, 0.9125, 0.6628], ["Al", 0.6084, 0.4309, 0.8764], ["O", 0.3863, 0.6006, 0.5581], ["O", 0.4925, 0.8672, 0.7035], ["Al", 0.8324, 0.3926, 0.9297], ["Al", 0.2299, 0.6299, 0.9377], ["O", 0.8702, 0.98, 0.8748], ["Al", 0.0999, 0.4301, 0.9277], ["O", 0.3817, 0.6199, 0.9433], ["O", 0.1697, 0.1396, 0.6111], ["O", 0.9839, 0.3771, 0.9573], ["Al", 0.5096, 0.7214, 0.6754], ["Al", 0.53, 0.8678, 0.53], ["O", 0.5467, 0.6449, 0.8143], ["Al", 0.8236, 0.0305, 0.7356], ["O", 0.2647, 0.9207, 0.8336], ["O", 0.9145, 0.1522, 0.7502], ["O", 0.9981, 0.4364, 0.4938], ["O", 0.4683, 0.1049, 0.7301], ["O", 0.1742, 0.6977, 0.6691], ["O", 0.72, 0.8437, 0.4741], ["P", 0.646, 0.6679, 0.8467], ["O", 0.8358, 0.9426, 0.9665], ["Al", 0.6794, 0.3559, 0.5794], ["O", 0.6384, 0.1019, 0.9834], ["Al", 0.9074, 0.6524, 0.8068], ["Al", 0.2446, 0.8779, 0.5649], ["Al", 0.23, 0.1259, 0.7213], ["O", 0.1365, 0.562, 0.8983], ["Al", 0.5807, 0.8846, 0.7472], ["Al", 0.5531, 0.9276, 0.8442], ["O", 0.231, 0.5651, 0.6106], ["O", 0.0089, 0.7182, 0.6063], ["Al", 0.5834, 0.4895, 0.6985], ["O", 0.2179, 0.7061, 0.8349], ["P", 0.2304, 0.2663, 0.616], ["O", 0.1055, 0.1137, 0.4458], ["Al", 0.8292, 0.9292, 0.4974], ["O", 0.6176, 0.5873, 0.8828], ["O", 0.8029, 0.273, 0.9682], ["Al", 0.2113, 0.3825, 0.7], ["O", 0.1252, 0.6199, 0.4543], ["O", 0.5962, 0.7997, 0.6362], ["P", 0.2552, 0.6034, 0.5633], ["Al", 0.764, 0.0916, 0.858], ["O", 0.7654, 0.6293, 0.8288], ["O", 0.6221, 0.9424, 0.563], ["O", 0.8266, 0.0628, 0.5279], ["Al", 0.5749, 0.3775, 0.7968], ["O", 0.2014, 0.4897, 0.964], ["O", 0.9836, 0.1323, 0.9384], ["O", 0.3011, 0.2651, 0.717], ["O", 0.9332, 0.7948, 0.8148], ["O", 0.2953, 0.7961, 0.8982], ["O", 0.0933, 0.8513, 0.8755], ["O", 0.7964, 0.5284, 0.9516], ["O", 0.3837, 0.6817, 0.6475], ["Al", 0.141, 0.1512, 0.924], ["Al", 0.0927, 0.1032, 0.5615], ["O", 0.0306, 0.5536, 0.8134], ["Al", 0.0465, 0.4158, 0.7845], ["P", 0.2701, 0.6148, 0.6545], ["O", 0.6461, 0.4923, 0.7583], ["O", 0.2017, 0.3247, 0.5754], ["Al", 0.8685, 0.4695, 0.5253], ["O", 0.2067, 0.7272, 0.5578], ["Al", 0.352, 0.0445, 0.5197], ["O", 0.3164, 0.1587, 0.4835], ["O", 0.8487, 0.2473, 0.4683], ["O", 0.7814, 0.941, 0.6223], ["O", 0.8822, 0.8913, 0.7324], ["Al", 0.9761, 0.157, 0.7997], ["O", 0.6817, 0.3502, 0.9128], ["O", 0.4738, 0.9578, 0.8864], ["Al", 0.9315, 0.5932, 0.6032], ["O", 0.1698, 0.1724, 0.9777], ["O", 0.0576, 0.2837, 0.815], ["O", 0.4599, 0.8411, 0.9672], ["O", 0.8157, 0.7637, 0.6746], ["O", 0.3005, 0.2193, 0.8285], ["O", 0.9216, 0.5194, 0.6516], ["O", 0.8853, 0.4009, 0.7845], ["O", 0.7651, 0.3867, 0.6251], ["Al", 0.8419, 0.3504, 0.8362], ["O", 0.8483, 0.1931, 0.8302], ["O", 0.6408, 0.0549, 0.8303], ["O", 0.1049, 0.4074, 0.7369], ["O", 0.9061, 0.3986, 0.8814], ["O", 0.2871, 0.0247, 0.683], ["Al", 0.751, 0.7082, 0.5415], ["O", 0.0234, 0.2328, 0.5383], ["O", 0.695, 0.3934, 0.8318], ["O", 0.5912, 0.7182, 0.5332], ["O", 0.3599, 0.2497, 0.6257], ["O", 0.2837, 0.5122, 0.6833], ["O", 0.516, 0.0405, 0.6392], ["Al", 0.8498, 0.969, 0.5742], ["Al", 0.2024, 0.061, 0.8214], ["Al", 0.3883, 0.9052, 0.9248], ["O", 0.6771, 0.009, 0.7472], ["O", 0.6223, 0.6405, 0.4414], ["O", 0.9679, 0.4788, 0.5687], ["O", 0.5285, 0.3533, 0.6952], ["Al", 0.9562, 0.1744, 0.6962], ["Al", 0.1538, 0.0193, 0.6508], ["O", 0.6683, 0.7562, 0.7494], ["P", 0.8468, 0.4101, 0.6599], ["O", 0.0985, 0.1273, 0.6899], ["O", 0.1605, 0.3055, 0.906], ["Al", 0.4409, 0.0115, 0.6863], ["O", 0.8508, 0.0662, 0.6838], ["O", 0.4788, 0.9631, 0.4849], ["O", 0.1537, 0.117, 0.8715], ["O", 0.1339, 0.7189, 0.967], ["O", 0.4286, 0.3861, 0.7724], ["O", 0.7961, 0.3359, 0.541], ["Al", 0.6215, 0.9419, 0.6155], ["O", 0.4772, 0.5085, 0.4876], ["O", 0.4076, 0.1163, 0.5602], ["O", 0.3829, 0.8853, 0.5441], ["O", 0.7715, 0.439, 0.6994], ["O", 0.6426, 0.7995, 0.8554], ["P", 0.2176, 0.821, 0.8602], ["O", 0.6463, 0.1101, 0.4515], ["O", 0.5859, 0.2385, 0.7743], ["O", 0.7853, 0.6534, 0.5931], ["O", 0.1881, 0.5165, 0.5374], ["Al", 0.4792, 0.1651, 0.6017], ["Al", 0.8638, 0.0364, 0.9258], ["Al", 0.7168, 0.7007, 0.6378], ["O", 0.4853, 0.3938, 0.8465], ["O", 0.5083, 0.2661, 0.9527], ["Al", 0.1731, 0.2727, 0.8534], ["O", 0.224, 0.4332, 0.8324], ["O", 0.1681, 0.3314, 0.6506], ["O", 0.6279, 0.6015, 0.6646], ["Al", 0.357, 0.3591, 0.8188], ["O", 0.7385, 0.1215, 0.9096], ["O", 0.5066, 0.9325, 0.7911], ["O", 0.611, 0.4814, 0.5631]]}, "definitions": "The barrier for holes is the channel's valence edge less the insulator's, and that for electrons is the insulator's conduction edge less the channel's. By our own rule, the glass's valence edge passes over one filled level for every 20 anions, which in oxides usually puts it 0.2 to 0.7 eV under the highest, and with nitrogen can put it further. Its conduction edge passes over up to as many empty levels that are spread over fewer than ten atoms.", "run_times": ["r²SCAN and HSE06 on the channel's crystal in our DFT code (8 atoms): 44 s on 16 vCPUs (Intel Xeon).", "melt, quench and vibrations of the glass with PET-MAD, 6 runs (125 atoms): 2,635 to 2,903 s each on 4 vCPUs (AMD EPYC).", "r²SCAN relaxation of the glass in our DFT code, 6 runs (125 atoms): 137 to 441 s each on 16 vCPUs (AMD EPYC, Intel Xeon).", "levels of the glass in our DFT code, once with HSE06 and twice with dielectric-dependent PBE0, 6 runs (125 atoms): 183 to 365 s each on 16 vCPUs (AMD EPYC, Intel Xeon).", "melt and quench of the insulator on the channel with PET-MAD, 10 runs (255 atoms): 787 to 2,068 s each on 16 vCPUs (AMD EPYC, Intel Xeon).", "r²SCAN relaxation of the stack in our DFT code, 10 runs (255 atoms): 232 to 495 s each on 16 vCPUs (AMD EPYC, Intel Xeon)."]}